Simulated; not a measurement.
{"formula": "C14H20N2O10", "space_group": "P-1", "property": "relaxed structure and formation energy", "method": {"name": "r²SCAN+rVV10", "program": "dft", "known_error": "On molecular and organic crystals with hydrogen in our tests, none with a Hubbard U, it put 14 formation energies 0.1 eV per atom below their measured enthalpies, and made volumes 5% too small, on average. Its competing phases and elements may have used any of our builds. Put on one zero, their energies agreed within 0.13 meV per atom in nine of ten, but about one magnetic run in fifty ended in another state."}, "notes": ["The hull is built from a list of measured and predicted phases of these elements, in the same method. Most of those were relaxed by a learned potential and then loosely by DFT, which in a few left the potential's cell as it was.", "The formation energy leaves out zero-point energy, which matters with so much hydrogen.", "The cohesive energy is relative to free atoms, and not to free molecules.", "An organic compound can lie far above the hull and still keep, since its bonds change only over high barriers.", "The groups are judged by their atoms' distances, and leave out bonds to metals.", "A label such as C1 counts that element's sites, in the structure's order.", "The formation energy is relative to graphite, H₂ molecules, O₂ molecules and N₂ molecules.", "Our list of phases has no other structure of this formula, so none was compared.", "In a crystal of molecules, the gap in r²SCAN+rVV10 was typically 35 to 45% narrower than by G₀W₀ in our tests."], "structure": {"cell": {"a": 4.985, "b": 8.177, "c": 9.688, "alpha": 78.17, "beta": 88.42, "gamma": 84.03}, "sites": [["C", "2i", 0.0488, 0.3307, 0.498], ["C", "2i", 0.159, 0.613, 0.4199], ["C", "2i", 0.2138, 0.4425, 0.4156], ["C", "2i", 0.244, 0.155, 0.2541], ["C", "2i", 0.4035, 0.6213, 0.1209], ["C", "2i", 0.4696, 0.2132, 0.3284], ["C", "2i", 0.431, 0.4903, 0.7592], ["H", "2i", 0.0787, 0.197, 0.5002], ["H", "2i", 0.0619, 0.9716, 0.228], ["H", "2i", 0.1793, 0.439, 0.12], ["H", "2i", 0.2257, 0.9365, 0.9367], ["H", "2i", 0.2885, 0.1217, 0.8796], ["H", "2i", 0.2817, 0.7051, 0.3609], ["H", "2i", 0.2662, 0.5564, 0.809], ["H", "2i", 0.3399, 0.4088, 0.7012], ["H", "2i", 0.3455, 0.8095, 0.731], ["H", "2i", 0.4973, 0.1348, 0.4343], ["O", "2i", 0.0995, 0.2536, 0.1676], ["O", "2i", 0.182, 0.0343, 0.8619], ["O", "2i", 0.2143, -0.005, 0.2884], ["O", "2i", 0.2037, 0.5588, 0.0718], ["O", "2i", 0.4586, 0.7634, 0.0682], ["N", "2i", 0.4217, 0.3881, 0.3319]], "relaxed_in": "r²SCAN+rVV10", "before_relaxation": {"source": "a measured one from the Crystallography Open Database", "space_group": "P-1", "cell": {"a": 5.145, "b": 8.416, "c": 9.953, "alpha": 76.66, "beta": 88.18, "gamma": 85.72}, "sites": [["C", "2i", 0.039, 0.3368, 0.4995], ["C", "2i", 0.1571, 0.6104, 0.419], ["C", "2i", 0.201, 0.446, 0.4166], ["C", "2i", 0.2211, 0.1657, 0.2589], ["C", "2i", 0.406, 0.6225, 0.1235], ["C", "2i", 0.4382, 0.222, 0.333], ["C", "2i", 0.4486, 0.4884, 0.7566], ["H", "2i", 0.063, 0.226, 0.5002], ["H", "2i", 0.0801, 0.9859, 0.2468], ["H", "2i", 0.1873, 0.4721, 0.1186], ["H", "2i", 0.1992, 0.9518, 0.943], ["H", "2i", 0.2121, 0.1234, 0.8727], ["H", "2i", 0.2616, 0.6866, 0.3647], ["H", "2i", 0.3031, 0.5462, 0.7934], ["H", "2i", 0.3771, 0.4207, 0.7021], ["H", "2i", 0.3964, 0.7976, 0.7121], ["H", "2i", 0.4459, 0.1581, 0.4275], ["O", "2i", 0.083, 0.2603, 0.1764], ["O", "2i", 0.1861, 0.0278, 0.8597], ["O", "2i", 0.1953, 0.0085, 0.2929], ["O", "2i", 0.2089, 0.565, 0.0736], ["O", "2i", 0.4705, 0.7586, 0.0714], ["N", "2i", 0.3998, 0.3931, 0.3334]]}}, "values": {"formation_energy_eV_per_atom": -0.548, "energy_above_hull_meV_per_atom": 168, "cohesive_energy_eV_per_atom": 4.74, "band_gap_eV": 2.89, "gap_is_direct": false, "least_direct_gap_eV": 2.9, "density_g_per_cm3": 1.63, "volume_Å3_per_atom": 8.36, "magnetic_order": "none", "covalent_groups_of_non_metals_per_formula_unit": {"C14H16N2O8": 1, "H2O": 2}, "dimensions_of_bonding": 0, "is_polar": false, "nearest_neighbours_Å": {"H–O": 0.97, "C–H": 1.08, "C–O": 1.23, "C–N": 1.39}, "neighbours": {"C1 and C2": "1 H at 1.08 Å and 2 C at 1.39 to 1.40 Å (C–C–C 121 to 122°)", "C3": "1 N at 1.39 Å and 2 C at 1.40 Å", "C4 and C5": "2 O at 1.23 to 1.31 Å (120 to 123° apart) and 1 C at 1.52 Å", "C6 and C7": "2 H at 1.09 to 1.10 Å (107° apart), 1 N at 1.43 to 1.44 Å and 1 C at 1.52 Å (N–C–C 112 to 114°)", "H1, H6, H7, H8, H9 and H10": "1 C at 1.08 to 1.10 Å", "H2 and H3": "1 O at 1.01 to 1.03 Å, facing 1 O at 1.53 to 1.58 Å (O–H···O 168 to 171°)", "H4 and H5": "1 O at 0.97 to 0.98 Å, facing 1 O at 1.79 to 1.99 Å (O–H···O 157 to 165°)", "O1 and O5": "1 C at 1.23 Å", "O2": "2 H at 0.97 and 0.98 Å (106° apart)", "O3 and O4": "1 H at 1.01 to 1.03 Å and 1 C at 1.31 Å", "N": "3 C (1 at 1.39, 1 at 1.43 and 1 at 1.44 Å)"}, "lowest_mixture_of_other_formulas": [{"formula": "(NH4)4(CO3)(HCO3)2·H2O", "space_group": "Fmm2", "share_of_atoms": 0.402, "formation_energy_eV_per_atom": -0.915, "structure_is_from": "the Materials Project"}, {"formula": "H2O", "space_group": "R-3", "share_of_atoms": 0.326, "formation_energy_eV_per_atom": -1.067, "structure_is_from": "the Materials Project"}, {"formula": "C", "share_of_atoms": 0.272}], "energy_above_that_mixture_meV_per_atom": 168}, "measured": ["Measured at 298 K: a = 5.145 Å, b = 8.416 Å, c = 9.953 Å, α = 76.66°, β = 88.18° and γ = 85.72° (Yan et al., Acta Crystallographica E, 2012; COD 2235292). The relaxed volume is 8.1% smaller. In the measured cell, the relaxed fractional coordinates put every atom but H within 0.19 Å of its measured place, and every H within 0.40 Å. A measured place of H is often rough, above all where it was found with X-rays, which hardly see H and put it too near the atom that it is bonded to.", "Measured: volume 9.09 Å³/atom (298 K, diffraction)."], "notes_on_the_results": {"notes": ["DFT reaches this structure both by itself and after a learned potential has taken the relaxation's first steps. No distortion of lower symmetry was looked for, except any that an order of spins or orbitals brings, so the crystal may be unstable against one.", "Its volume ends 8% smaller than in the measured structure from which it began. The calculation leaves out thermal and zero-point expansion.", "The strongest bonds, judged by their lengths, form separate C₁₄H₁₆O₈N₂ and H₂O groups, and the shortest contact between those is H–O at 1.53 Å. Between atoms other than H it is O–O at 2.55 Å.", "No moments survive from a start with parallel spins.", "The band gap is indirect, from the zone-boundary point k = (0, 0.5, 0.5) to Γ. The least direct gap lies at the zone-boundary point k = (0, 0.5, 0.5). Here k is in the reciprocal axes of the conventional cell."]}, "run_times": {"relaxation_and_ground_state": ["The learned potential PET-MAD, first guess at the structure, which DFT may not use (46 atoms): 32 s on 4 vCPUs (AMD EPYC).", "r²SCAN+rVV10 single point, 2 runs (46 atoms, 24 k-points, spin-polarised): 8 to 10 s each on 16 vCPUs (AMD EPYC).", "r²SCAN+rVV10 relaxation, 5 runs (46 atoms): from 9 s (24 k-points, 2 steps) to 27 s (24 k-points, 15 steps) on 16 vCPUs (AMD EPYC), summing to 85 s.", "r²SCAN+rVV10 single point with band energies, 3 runs (46 atoms, 24 k-points): from 10 s (bands at 30 k-points) to 18 s (bands at 113 k-points) on 16 vCPUs (AMD EPYC), summing to 42 s.", "Together these used 41 vCPU-minutes."]}}